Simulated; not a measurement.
{"formula": "NaAlO2", "space_group": "R-3m", "property": "effective masses", "method": {"name": "r²SCAN without spin–orbit coupling or phonons, as the bare bands' conductivity masses, averaged over each edge's carriers at 300 K", "program": "The DFT code and BoltzTraP2 26.3.1", "known_error": "We have no test on bands as narrow as its holes', whose masses depend strongly on the functional, and whose real carriers often hop as small polarons, while in our tests the electrons' masses of 12 semiconductors were 8% off HSE06's."}, "notes": ["A carrier's mass is the harmonic mean over directions.", "The distance to the next band is the least at one k-point, among the states within 0.1 eV of the edge.", "Coordinates of k are in the reciprocal axes of the conventional cell.", "The remaining notes are on the crystal's structure and ground state.", "The measured crystal that matches it was made under high pressure, and may be only metastable at normal pressure.", "A real form can lie above another if it is made at high pressure or temperature. DFT can also misrank two forms, as r²SCAN puts rutile above anatase, and hcp Co above bcc.", "The gap in r²SCAN is typically 20 to 30% too narrow, by our tests."], "caution": "Some of these results are doubtful; see the notes after them.", "values": {"electron_mass_mₑ": 0.42, "electron_masses_by_direction_mₑ": {"in the ab plane": 0.43, "along c": 0.41}, "electron_density_of_states_mass_mₑ": 0.42, "effective_density_of_conduction_states_at_300_K_per_cm3": 6.7e+18, "conduction_bottom_at": "Γ", "distance_to_the_next_conduction_band_eV": 3.44, "hole_mass_mₑ": 3.0, "hole_masses_by_direction_mₑ": {"in the ab plane": 4.2, "along c": 2.0}, "hole_density_of_states_mass_mₑ": 12, "effective_density_of_valence_states_at_300_K_per_cm3": 9.9e+20, "valence_top_at": "near k = (0.09, 0.09, 0)", "distance_to_the_next_valence_band_eV": 0.0}, "structure": {"cell": {"a": 2.865, "c": 15.842}, "sites": [["Na", "3a", 0, 0, 0], ["Al", "3b", 0, 0, 0.5], ["O", "6c", 0, 0, 0.2298]], "relaxed_in": "r²SCAN", "starting_structure": "a measured one from the Crystallography Open Database"}, "ground_state": {"method": "r²SCAN", "program": "dft", "energy_above_hull_meV_per_atom": 29, "magnetic_order": "none"}, "notes_on_the_results": {"notes": ["HSE06 puts the valence top at Γ, so the holes' masses may differ from these.", "The remaining notes are on the crystal's structure and ground state.", "The crystal lies 29 meV per atom above another structure of this formula, one from the Materials Project in space group Pna2_1."]}, "run_times": {"this_property": ["r²SCAN single point with band energies, 6 runs (4 atoms, 256 k-points): from 3 s (bands at 1 k-point) to 6 s (bands at 144 k-points) on 4 vCPUs (AMD EPYC), summing to 28 s.", "BoltzTraP2, band interpolation and Boltzmann transport (4 atoms, 4 bands, 641 irreducible k-points): 19 s on 4 vCPUs (AMD EPYC).", "Together these used 3.1 vCPU-minutes."]}}